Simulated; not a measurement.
{"formula": "Cu2ZrSeS2", "space_group": "C2/m", "property": "orbital make-up of the electronic states", "method": {"name": "r²SCAN, with Löwdin's projections of the states", "program": "our DFT code", "known_error": "In our tests on 61 crystals, our DFT code and VASP agreed within 0.05 eV on a centre and 1 point on a share nine times in ten, but another choice of orbitals often changes a share by 10 to 60% of itself, and typically moves a centre by 0.1 eV, or by 0.3 for an early metal's d and 0.7 for a metal's p."}, "notes": ["Our DFT code projects the states on free atoms' orbitals, made orthogonal by Löwdin's method, and our own script averages over energy, so counts and shares are approximate.", "A shell's centre is the mean energy of the middle 80% of its filled states, over all its element's atoms, and its marks are the means around their 10% and 90% points. Its count includes its share of the bonds, so a formally empty shell has one too.", "Energies are from the valence-band top, and states are counted down to −12 eV, or −17 for Zr 4d, Se 4p and S 3p. A shell may have gaps between its marks, so its centre is a mean and needn't be a level. Weight in a distant band can pull a mark far out, and the centre too.", "The shares of the highest filled and the lowest empty state are means over any states that are degenerate with them. Those within 0.3 eV can differ, since a flatter band nearby can outweigh that state.", "The rest of the states lies in shells that aren't named, such as most elements' outer s, or in no orbital, as between the atoms. Most metals' empty p shells aren't projected on, so their neighbours' counts and shares take in part of that weight.", "These states are calculated without spin–orbit coupling, which would split Se 4p.", "The remaining notes are on the crystal's structure and ground state.", "r²SCAN puts Cu's and Ag's filled d levels too high, so such a compound's gap is typically 0.6 to 1.1 eV too narrow, and can close."], "structure": {"cell": {"a": 18.553, "b": 3.791, "c": 6.609, "beta": 94.97}, "sites": [["Cu", "4i", 0.0413, 0, 0.168], ["Cu", "4i", 0.2921, 0, 0.5464], ["Zr", "4i", 0.3501, 0, 0.9563], ["Se", "4i", 0.4194, 0, 0.6313], ["S", "4i", 0.0862, 0, 0.8512], ["S", "4i", 0.2432, 0, 0.2207]], "relaxed_in": "r²SCAN", "starting_structure": "a calculated one from the Open Quantum Materials Database"}, "values": {"filled_shells": {"Cu 3d": {"electrons_per_atom": 9.7, "centre_eV": -2.54, "lower_mark_eV": -4.2, "upper_mark_eV": -1.2}, "Zr 4d": {"electrons_per_atom": 2.8, "centre_eV": null, "lower_mark_eV": null, "upper_mark_eV": -1.0}, "Se 4p": {"electrons_per_atom": 4.7, "centre_eV": -3.07, "lower_mark_eV": -5.2, "upper_mark_eV": -0.7}, "S 3p": {"electrons_per_atom": 4.8, "centre_eV": -4.03, "lower_mark_eV": -5.8, "upper_mark_eV": -1.3}}, "shares_within_0.3_eV_of_the_valence_band_top_percent": {"Se 4p": 40, "Cu 3d": 37, "Zr 4d": 12, "S 3p": 8, "the rest": 3}, "shares_within_0.3_eV_of_the_conduction_band_bottom_percent": {"Zr 4d": 71, "S 3p": 12, "Cu 3d": 5, "Se 4p": 1, "the rest": 12}, "shares_of_the_highest_filled_state_percent": {"Se 4p": 45, "Cu 3d": 36, "Zr 4d": 16, "S 3p": 1, "the rest": 2}, "shares_of_the_lowest_empty_state_percent": {"Zr 4d": 72, "S 3p": 12, "Cu 3d": 3, "the rest": 13}}, "ground_state": {"method": "r²SCAN", "program": "our DFT code", "energy_above_hull_meV_per_atom": 6, "magnetic_order": "none"}, "notes_on_the_results": {"notes": ["Part of Zr 4d lies far down, among the s bands, which pull its lower mark down to −9.8 eV, and can pull its centre too, which comes out at −3.66 eV, so neither is given as a value."]}, "run_times": {"this_property": ["Our DFT code, r²SCAN single point with density of states (12 atoms, 320 k-points, 2,025-point k-mesh for the density of states): 61 s on 16 vCPUs (AMD EPYC)."]}}